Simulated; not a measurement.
{"formula": "Y6Co2Ga", "space_group": "Immm", "property": "Bader charges", "method": {"name": "r²SCAN, with Bader's analysis of the density", "program": "our DFT code", "known_error": "In our tests on over 100 crystals, our DFT code's and VASP's mean charges of an element differed by 0.01 e in the median, and by about 0.3 e at most, in perchlorates, where our DFT code's match a calculation with all the electrons."}, "notes": ["Sites are numbered by element in the order of the structure's list, and are given only where an element's atoms differ by 0.05 e or more.", "A Bader charge is not an oxidation state: in a salt it's usually smaller, and in an alloy it also counts how the atoms share the space.", "Our own script averages the atoms' charges, and gives any maximum of the density on a bond between two like atoms of a non-metal or metalloid to those atoms.", "Electrons between the atoms, as in an electride, count as an atom's unless the density has a maximum there.", "The remaining notes are on the crystal's structure and ground state.", "r²SCAN puts the magnetic metals Cr, Fe and Co too low in energy beside many of their compounds, so one that has been made can seem unstable, most of all where that element is among its competing phases.", "r²SCAN can give a metal moments that are too large, or that the real one lacks, and can choose the wrong order."], "caution": "The crystal's structure or ground state is in some doubt; see the notes after the results.", "values": {"mean_charges_e": {"Y": 1.06, "Co": -1.99, "Ga": -2.39}, "charges_of_unlike_sites_e": {"Y1": 0.75, "Y2": 1.2, "Y3": 1.23, "Co1": -1.92, "Co2": -2.06, "Ga1": -2.46, "Ga2": -2.32}, "mean_basin_volumes_Å3": {"Y": 21.7, "Co": 26.7, "Ga": 40.2}}, "structure": {"cell": {"a": 9.421, "b": 9.618, "c": 9.881}, "sites": [["Y", "8l", 0, 0.2955, 0.2276], ["Y", "8m", 0.2021, 0, 0.1803], ["Y", "8n", 0.2847, 0.3173, 0], ["Co", "4g", 0, 0.1174, 0], ["Co", "4i", 0, 0, 0.3907], ["Ga", "2b", 0, 0.5, 0.5], ["Ga", "2d", 0.5, 0, 0.5]], "relaxed_in": "r²SCAN", "starting_structure": "a calculated one from the Materials Project"}, "ground_state": {"method": "r²SCAN", "program": "our DFT code", "energy_above_hull_meV_per_atom": 19, "magnetic_order": "antiferromagnetic", "kind_of_order_is_decided_in_this_method": false}, "notes_on_the_results": {"notes": ["The remaining notes are on the crystal's structure and ground state.", "The magnetic order is undecided, since the lowest states are too close to rank with confidence."]}, "run_times": {"this_property": ["Our DFT code, r²SCAN single point with Bader charges (36 atoms, 108 k-points, spin-polarised): 4.9 min on 16 vCPUs (AMD EPYC)."]}}